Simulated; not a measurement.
{"subject": "A step of wet etching: the Si–O bond of Si(CH(CH₃)₂)(OH)₂–OSiH₃, attacked in water by F⁻, with 3 further water molecules", "context": "The cluster is a free molecule that stands for one site of a low-k film or a silane's monolayer, with no lattice to hold it. The etchant is met in ammonium fluoride and buffered HF. Clusters and etchants are crossed systematically, so this needn't be a workable etch, and one step's rate isn't a film's etch rate.", "cluster_smiles": "CC(C)[Si:1](O)(O)[O:2][SiH3]", "etchant_smiles": "[F-:3]", "numbered_atoms": "1 is the centre, 2 leaves it, and 3 or an atom like it attacks. Protons on N, O, S and halogens are free to move, so the names are of the starting forms.", "total_charge": -1, "method": {"search": "A learned potential (OrbMol-v2), with a correction for the solvent that we fitted to DFT, searched at random for the complexes, intermediates and saddles, with protons passing directly or by way of the other molecules. It kept only paths on which the named etchant breaks the named bond, though a water may bind the centre too, and which leave the cluster's other bonds whole. So an attack by another of the molecules, on another bond or on a capping group may be faster. Most of that search ran on a quicker network that we taught to copy the potential, which then refined the lowest. All structures are closed shells, so no path by way of radicals, or of the solid's own electrons and holes, was searched.", "structures_and_vibrations": "B3LYP-D4 in PySCF, in a C-PCM continuum of water with SMD's radii (but at least 2 Å for metals), then converged the lowest candidates, followed each saddle downhill to both its ends by relaxations in short steps, and gave the vibrations, by differences of its forces. Its basis is def2-SVP on H to F, and def2-TZVP on heavier atoms without the main groups' f functions, with diffuse functions on N, chalcogens and halogens. Every structure, vibration and energy here is from DFT or beyond. ", "energies": "Final energies are single points by PySCF, in the def2-TZVPD basis with density fitting, in SMD's continuum of water at 25 °C, with SMD18's radii for Br and I and at least 2 Å for each metal. Elements past Kr have def2's scalar-relativistic core potentials, and there is no other relativity, no spin–orbit coupling and no counterpoise correction. The second continuum is C-PCM, with 1.2 times the van der Waals radii (1.32 Å for H, and at least 2.4 Å for metals) and no surface tensions. The values in a vacuum are on the same structures. There most ions with two or more negative charges don't bind their last electrons, which only the basis holds in. CCSD(T) is a composite estimate of its basis limit in a vacuum, with ωB97M-V's solvation energy added: Hartree–Fock in quadruple zeta, MP2's correlation extrapolated from triple and quadruple zeta (both by PySCF), and Psi4's DLPNO-CCSD(T) less its local MP2 in triple zeta, with its normal cut-offs, but for a tight one on pairs and looser ones on triples. The bases are jun-cc-pV(n+d)Z for H, B to F and Al to Cl, cc-pwCVnZ for the d block, and aug-cc-pwCVnZ less its highest diffuse shell for the heavier p block, with core potentials from Cu on. The d block's outer cores and the heavier p block's d shells are correlated, and other cores are frozen. On 14 small reactions of ours, the local approximation was 0.014 eV (0.6% of their mean size) from canonical CCSD(T) on average, and at most 0.04 eV (3%), and bound every complex a little too weakly.", "charges_and_bond_orders": "Charges, Wiberg's bond orders (both in intrinsic atomic orbitals) and frontier levels are ωB97M-V's in SMD. Atoms are numbered by their lines in that point's own structure, and angles are in degrees.", "free_energies": "A free energy adds to each method's energy the zero-point and thermal terms of a rigid rotor and harmonic oscillator, with Grimme's free-rotor entropy for soft modes, at 1 mol/L. Each state is the lowest arrangement that was found for it, with no symmetry number or entropy of conformers, so values are for one bond. Changes of conformer and of hydrogen bonds, the moves of protons away from an intermediate's centre or within the reactants' and products' complexes, and a metal's uptake of water are all taken to be fast.", "barriers_and_rates": "The barrier is the largest rise in free energy along the path, from the separate reactants, their complex, or any intermediate that is reached before that rise's top. B3LYP-D4, with estimated thermal terms, judges which minima off the path are so reached. But where such a minimum seemed deep enough to raise the barrier, and its way in lay within about 30 kJ/mol of that top, ωB97M-V at 25 °C settles it for all methods. Every method's barrier is along the path that is lowest by ωB97M-V, which needn't be its own lowest. Rates are Eyring's, with no tunnelling or recrossing. The continuum is that of pure water at 25 °C at every temperature, which is a rough stand-in for a hot or concentrated bath, and its own entropy is counted in the energy. Bringing molecules together costs a gas's entropy here, so a barrier from the separate reactants probably grows too fast with temperature, by roughly 15 kJ/mol in 100 K, and these rates give no reliable activation energy."}, "known_errors": "These calculations missed their check against measurements, in every method. On 31 measured rates of molecules in water, ωB97M-V's barriers are 13 kJ/mol (17%) off on average, which is over a hundredfold in rate. It orders 49 of 53 clearly different pairs of molecules' rates rightly, but its differences are about as far off as the measured ones are large. Against 19 etch rates of Si, Ge and their compounds, each taken as one site's barrier, it's 27 kJ/mol (30%) off, and orders only 16 of 21 clear pairs rightly, so it doesn't predict selectivities. Its 22 activation energies are 30 kJ/mol (51%) too low on average. No molecule tested an oxidation, fluoride's attack on Si, or any bond of Si or Ge but Si–O, and nothing tested HfO₂, ZrO₂, a low-k film or any III–V compound but AlN. For Si–O bonds, ωB97M-V's barriers are 13 kJ/mol (19%) too high on average for four methylsiloxanes with H₃O⁺ and OH⁻, but 30 (30%) too low against six etch rates of silica. In our own tests, three new searches in place of the one, with an earlier and less thorough way of following them up, moved 102 barriers by 4 kJ/mol (6%) on average, 13 of them by over 10, and by at most 26. Converging and vibrating the structures again in a triple-zeta basis on every atom moved 21 smaller cases' barriers by 1.2 kJ/mol (1.4%) on average, and by at most 4. The forces leave out the grid's response. Adding it, on a finer grid, moved 34 structures' free energies by 0.3 kJ/mol on average (0.4% of a typical barrier), and by at most 3.", "separate_reactants": {"about": "The zero of every level is the cluster alone at 1 mol/L, and the etchant together with its waters at 1 mol/L, each in the continuum.", "cluster": {"centre": "Si4", "centre's_charge": 1.84, "centre's_neighbours": [{"atoms": "Si4–O7", "group": "O(Si), which leaves", "length_ang": 1.638, "bond_order": 0.71, "charge": -1.02, "hydrogen_bonds_accepted": 0}, {"atoms": "Si4–C2", "group": "CH(C)(C)", "length_ang": 1.859, "bond_order": 0.76, "charge": -0.56, "angle_from_the_leaving_atom": 111}, {"atoms": "Si4–O5", "group": "OH", "length_ang": 1.645, "bond_order": 0.76, "charge": -0.91, "hydrogen_bonds_accepted": 0, "angle_from_the_leaving_atom": 111}, {"atoms": "Si4–O6", "group": "OH", "length_ang": 1.65, "bond_order": 0.75, "charge": -0.91, "hydrogen_bonds_accepted": 0, "angle_from_the_leaving_atom": 107}], "highest_filled_eV": -10.158, "lowest_empty_eV": 0.814}, "etchant_with_its_waters": {"molecules": "F⁻ + 3 H₂O", "highest_filled_eV": -11.043, "imaginary_modes_counted_as_real_per_cm": ["44i"]}}, "mechanism": "associative: the centre takes a new group, and the bond breaks afterwards", "lowest_path_found": [{"point": "the reactants' complex", "molecules": "Si₂C₃H₁₂O₃ + F⁻ + 3 H₂O", "free_energy_at_25_C_kJ_per_mol": {"ωB97M-V": 20.8, "PBE0-D3(BJ)": 16.2, "r²SCAN-D4": 11.5, "LC-ωPBE-D3(BJ)": 25.3, "ωB97M-V in C-PCM": 15.9}, "energy_without_thermal_terms_by_ωB97M-V_kJ_per_mol": -59.1, "centre": "Si4", "centre's_charge": 1.8, "centre's_neighbours": [{"atoms": "Si4–O7", "group": "O(Si), which leaves", "length_ang": 1.654, "bond_order": 0.68, "charge": -1.02, "hydrogen_bonds_accepted": 0}, {"atoms": "Si4–C2", "group": "CH(C)(C)", "length_ang": 1.862, "bond_order": 0.77, "charge": -0.54, "angle_from_the_leaving_atom": 110}, {"atoms": "Si4–O5", "group": "OH", "length_ang": 1.645, "bond_order": 0.77, "charge": -0.94, "hydrogen_bonds_accepted": 0, "angle_from_the_leaving_atom": 109}, {"atoms": "Si4–O6", "group": "OH", "length_ang": 1.636, "bond_order": 0.8, "charge": -0.95, "hydrogen_bonds_accepted": 0, "angle_from_the_leaving_atom": 108}]}, {"point": "saddle 1", "what": "Between the two ends of its descents, Si4–F9 forms.", "unstable_mode_per_cm": "145i", "that_mode_mostly_changes": ["Si4–F9"], "free_energy_at_25_C_kJ_per_mol": {"ωB97M-V": 51.5, "PBE0-D3(BJ)": 58.3, "r²SCAN-D4": 49.7, "LC-ωPBE-D3(BJ)": 61.5, "ωB97M-V in C-PCM": 49.9}, "energy_without_thermal_terms_by_ωB97M-V_kJ_per_mol": -25.3, "centre": "Si4", "centre's_charge": 1.79, "centre's_neighbours": [{"atoms": "Si4–O7", "group": "O(Si), which leaves", "length_ang": 1.691, "bond_order": 0.62, "charge": -1.03, "hydrogen_bonds_accepted": 0}, {"atoms": "Si4–C2", "group": "CH(C)(C)", "length_ang": 1.882, "bond_order": 0.74, "charge": -0.54, "angle_from_the_leaving_atom": 101}, {"atoms": "Si4–O5", "group": "OH", "length_ang": 1.682, "bond_order": 0.69, "charge": -0.88, "hydrogen_bonds_accepted": 1, "angle_from_the_leaving_atom": 96}, {"atoms": "Si4–O6", "group": "OH", "length_ang": 1.667, "bond_order": 0.73, "charge": -0.92, "hydrogen_bonds_accepted": 0, "angle_from_the_leaving_atom": 96}, {"atoms": "Si4–F9", "group": "F", "length_ang": 2.178, "bond_order": 0.23, "charge": -0.71, "hydrogen_bonds_accepted": 1, "angle_from_the_leaving_atom": 172}]}, {"point": "intermediate 1", "what": "an adduct", "molecules": "Si₂C₃H₁₂O₃F⁻ + 3 H₂O", "free_energy_at_25_C_kJ_per_mol": {"ωB97M-V": 48.4, "PBE0-D3(BJ)": 56.6, "r²SCAN-D4": 45.8, "LC-ωPBE-D3(BJ)": 61.0, "ωB97M-V in C-PCM": 44.2}, "energy_without_thermal_terms_by_ωB97M-V_kJ_per_mol": -37.6, "centre": "Si4", "centre's_charge": 1.78, "centre's_neighbours": [{"atoms": "Si4–O7", "group": "O(Si), which leaves", "length_ang": 1.754, "bond_order": 0.55, "charge": -1.04, "hydrogen_bonds_accepted": 0}, {"atoms": "Si4–C2", "group": "CH(C)(C)", "length_ang": 1.896, "bond_order": 0.73, "charge": -0.53, "angle_from_the_leaving_atom": 98}, {"atoms": "Si4–O5", "group": "OH", "length_ang": 1.701, "bond_order": 0.68, "charge": -0.88, "hydrogen_bonds_accepted": 1, "angle_from_the_leaving_atom": 91}, {"atoms": "Si4–O6", "group": "OH", "length_ang": 1.705, "bond_order": 0.67, "charge": -0.88, "hydrogen_bonds_accepted": 1, "angle_from_the_leaving_atom": 90}, {"atoms": "Si4–F9", "group": "F", "length_ang": 1.82, "bond_order": 0.41, "charge": -0.64, "hydrogen_bonds_accepted": 1, "angle_from_the_leaving_atom": 172}]}, {"point": "saddle 2", "what": "Between the two ends of its descents, Si4–O7 breaks.", "unstable_mode_per_cm": "167i", "that_mode_mostly_changes": ["Si4–O7"], "free_energy_at_25_C_kJ_per_mol": {"ωB97M-V": 70.5, "PBE0-D3(BJ)": 76.1, "r²SCAN-D4": 63.7, "LC-ωPBE-D3(BJ)": 82.8, "ωB97M-V in C-PCM": 67.6}, "energy_without_thermal_terms_by_ωB97M-V_kJ_per_mol": -13.9, "centre": "Si4", "centre's_charge": 1.81, "centre's_neighbours": [{"atoms": "Si4–O7", "group": "O(Si), which leaves", "length_ang": 2.277, "bond_order": 0.24, "charge": -1.03, "hydrogen_bonds_accepted": 2}, {"atoms": "Si4–C2", "group": "CH(C)(C)", "length_ang": 1.884, "bond_order": 0.75, "charge": -0.52, "angle_from_the_leaving_atom": 87}, {"atoms": "Si4–O5", "group": "OH", "length_ang": 1.664, "bond_order": 0.74, "charge": -0.9, "hydrogen_bonds_accepted": 0, "angle_from_the_leaving_atom": 82}, {"atoms": "Si4–O6", "group": "OH", "length_ang": 1.66, "bond_order": 0.73, "charge": -0.89, "hydrogen_bonds_accepted": 1, "angle_from_the_leaving_atom": 84}, {"atoms": "Si4–F9", "group": "F", "length_ang": 1.674, "bond_order": 0.53, "charge": -0.64, "hydrogen_bonds_accepted": 0, "angle_from_the_leaving_atom": 172}]}, {"point": "the products' complex", "molecules": "SiC₃H₉O₂F + SiH₃O⁻ + 3 H₂O", "free_energy_at_25_C_kJ_per_mol": {"ωB97M-V": 37.8, "PBE0-D3(BJ)": 31.8, "r²SCAN-D4": 22.3, "LC-ωPBE-D3(BJ)": 46.6, "ωB97M-V in C-PCM": 30.7}, "energy_without_thermal_terms_by_ωB97M-V_kJ_per_mol": -35.9, "centre": "Si4", "centre's_charge": 1.87, "centre's_neighbours": [{"atoms": "Si4–O7", "group": "O(Si), which leaves", "length_ang": 3.589, "bond_order": 0, "charge": -1.03, "hydrogen_bonds_accepted": 3}, {"atoms": "Si4–C2", "group": "CH(C)(C)", "length_ang": 1.859, "bond_order": 0.76, "charge": -0.56}, {"atoms": "Si4–O5", "group": "OH", "length_ang": 1.623, "bond_order": 0.82, "charge": -0.96, "hydrogen_bonds_accepted": 0}, {"atoms": "Si4–O6", "group": "OH", "length_ang": 1.638, "bond_order": 0.77, "charge": -0.93, "hydrogen_bonds_accepted": 1}, {"atoms": "Si4–F9", "group": "F", "length_ang": 1.632, "bond_order": 0.6, "charge": -0.6, "hydrogen_bonds_accepted": 0}]}], "barrier": {"at_25_C_kJ_per_mol": {"ωB97M-V": 70.5, "PBE0-D3(BJ)": 76.1, "r²SCAN-D4": 63.7, "LC-ωPBE-D3(BJ)": 82.8, "ωB97M-V in C-PCM": 67.6}, "range_over_the_methods_kJ_per_mol": 19.1, "that_range_as_percent_of_ωB97M-V's_barrier": 27, "by_ωB97M-V_it_runs": "from the separate reactants to saddle 2", "its_parts_by_ωB97M-V_kJ_per_mol": {"energy_in_a_vacuum": -84.3, "the_continuum": 70.4, "zero_point_energy": 18.3, "thermal_enthalpy": -7.0, "minus_T_times_entropy": 73.1}, "the_same_rise_by_the_structures'_B3LYP-D4_kJ_per_mol": 87.4}, "rates": [{"celsius": 25, "barrier_by_ωB97M-V_kJ_per_mol": 70.5, "log10_of_the_rate_per_second_with_1_mol_per_L_of_etchant": {"ωB97M-V": 0.4, "PBE0-D3(BJ)": -0.5, "r²SCAN-D4": 1.6, "LC-ωPBE-D3(BJ)": -1.7, "ωB97M-V in C-PCM": 0.9}, "log10_of_the_dilute_rate_constant_from_the_separate_reactants_by_ωB97M-V_L_per_mol_s": 0.4}, {"celsius": 80, "barrier_by_ωB97M-V_kJ_per_mol": 83.2, "log10_of_the_rate_per_second_with_1_mol_per_L_of_etchant": {"ωB97M-V": 0.6, "PBE0-D3(BJ)": -0.3, "r²SCAN-D4": 1.6, "LC-ωPBE-D3(BJ)": -1.3, "ωB97M-V in C-PCM": 1.0}}], "net_reaction": {"about": "That bond's reaction with the neutral reagent, between separate molecules in the continuum with no explicit water, each at 1 mol/L but for water, which is pure. Against eight measured equilibria, ωB97M-V's net reactions are 28 kJ/mol (109%) too favourable for the four in which HF replaces a borate's OH, and 6 (47%) off on average for the rest. Against the NBS tables (Wagman et al., J. Phys. Chem. Ref. Data 11, Suppl. 2, 1982), ωB97M-V in SMD hydrates a lone HF 14 kJ/mol (43%) too weakly, and a water 4 kJ/mol (16%) too strongly, which by itself makes the side with HF too high.", "smiles": "CC(C)[Si](O)(O)O[SiH3] + F >> CC(C)[Si](O)(O)F + O[SiH3]", "free_energy_at_25_C_kJ_per_mol": {"ωB97M-V": -31.7, "PBE0-D3(BJ)": -29.5, "r²SCAN-D4": -34.6, "LC-ωPBE-D3(BJ)": -27.9, "CCSD(T)": -30.0, "ωB97M-V in C-PCM": -28.6}, "energy_without_thermal_terms_by_ωB97M-V_kJ_per_mol": -26.2}, "starts_in_the_search": 9740, "series": ["Si(OH)₂R–OSiH₃, in which what changes is the group R on the centre", "Si(CH(CH₃)₂)(OH)₂–OSiH₃ with each etchant"], "structures_ang": {"the separate cluster": ["C 0.489 1.244 1.410", "C -0.796 0.707 0.752", "C -1.245 1.603 -0.417", "Si -0.623 -1.065 0.216", "O -0.249 -1.964 1.542", "O -2.016 -1.709 -0.389", "O 0.529 -1.221 -0.938", "Si 2.057 -0.969 -1.486", "H 1.330 1.260 0.697", "H 0.796 0.638 2.276", "H 0.341 2.280 1.758", "H -1.598 0.706 1.514", "H -1.399 2.640 -0.074", "H -2.189 1.257 -0.868", "H -0.483 1.630 -1.214", "H -0.163 -2.925 1.452", "H -2.326 -1.414 -1.258", "H 3.034 -1.170 -0.388", "H 2.326 -1.938 -2.574", "H 2.184 0.412 -2.010"], "the reactants' complex": ["C -0.016 2.868 1.970", "C -1.117 1.906 1.487", "C -2.037 2.586 0.456", "Si -0.413 0.309 0.838", "O -1.647 -0.665 0.353", "O 0.507 -0.404 1.988", "O 0.562 0.613 -0.463", "Si 0.689 0.826 -2.081", "F 1.304 -2.745 1.400", "O 0.520 -3.122 -2.459", "O -0.861 -3.218 -0.013", "O 2.597 -2.424 -0.820", "H -0.458 3.787 2.391", "H 0.618 2.414 2.748", "H 0.641 3.171 1.138", "H -1.734 1.624 2.361", "H -2.864 1.930 0.141", "H -2.480 3.506 0.874", "H -1.478 2.876 -0.450", "H -1.426 -1.622 0.182", "H 0.855 -1.331 1.794", "H 2.075 0.499 -2.493", "H -0.257 -0.061 -2.805", "H 0.396 2.236 -2.441", "H 0.223 -2.363 -2.983", "H 1.311 -2.799 -1.957", "H -0.053 -3.137 0.561", "H -0.493 -3.238 -0.926", "H 2.139 -2.518 0.065", "H 2.899 -1.504 -0.856"], "saddle 1": ["C -1.475 0.735 -0.165", "C -1.165 -0.318 0.913", "C -2.318 -1.329 1.040", "Si 0.471 -1.182 0.566", "O 1.681 -0.339 -0.243", "O 0.933 -2.416 1.588", "O 0.040 -2.167 -0.739", "Si 0.284 -2.353 -2.336", "F 1.304 -0.003 2.196", "O 1.662 3.564 -0.327", "O 1.383 1.502 -2.254", "O 0.784 2.523 2.118", "H -1.534 0.280 -1.168", "H -2.446 1.221 0.032", "H -0.709 1.524 -0.204", "H -1.067 0.202 1.878", "H -3.256 -0.815 1.313", "H -2.120 -2.090 1.813", "H -2.496 -1.859 0.091", "H 2.155 0.234 0.382", "H 1.268 -2.045 2.419", "H 1.719 -2.578 -2.656", "H -0.178 -1.167 -3.104", "H -0.488 -3.536 -2.797", "H 1.537 2.866 -1.006", "H 1.342 3.163 0.514", "H 0.468 1.472 -2.571", "H 1.439 0.775 -1.589", "H -0.182 2.597 2.132", "H 0.963 1.540 2.164"], "intermediate 1": ["C -2.765 0.033 0.656", "C -1.644 1.087 0.589", "C -1.551 1.865 1.908", "Si -0.026 0.302 -0.008", "O 1.240 1.323 -0.507", "O 0.050 -1.380 -0.278", "O 0.743 0.076 1.552", "Si 0.757 -1.081 2.690", "F -0.614 0.434 -1.726", "O 2.729 -2.105 -0.791", "O 2.852 0.177 -2.477", "O 0.551 -0.561 -3.911", "H -2.907 -0.485 -0.306", "H -3.730 0.495 0.930", "H -2.545 -0.736 1.415", "H -1.920 1.809 -0.199", "H -2.496 2.397 2.117", "H -0.744 2.615 1.891", "H -1.359 1.196 2.762", "H 1.857 1.474 0.224", "H -0.357 -1.646 -1.115", "H 1.722 -2.173 2.380", "H -0.577 -1.709 2.894", "H 1.172 -0.476 3.985", "H 1.798 -1.944 -0.524", "H 2.903 -1.366 -1.414", "H 2.326 0.664 -1.801", "H 2.167 -0.098 -3.126", "H 0.058 -0.181 -3.145", "H 0.311 -0.005 -4.667"], "saddle 2": ["C 2.107 -2.362 1.264", "C 1.530 -1.062 0.679", "C 2.427 -0.522 -0.448", "Si -0.260 -1.225 0.113", "O -1.486 -1.177 1.236", "O -0.613 -0.934 -1.483", "O -0.421 1.037 0.325", "Si 0.257 2.012 1.431", "F -0.376 -2.886 -0.064", "O -0.144 1.729 -2.207", "O -3.021 1.624 -0.152", "O -3.410 -0.539 -1.887", "H 3.119 -2.184 1.665", "H 1.488 -2.759 2.084", "H 2.187 -3.149 0.497", "H 1.532 -0.322 1.497", "H 2.469 -1.228 -1.294", "H 2.068 0.442 -0.836", "H 3.460 -0.378 -0.089", "H -1.713 -0.273 1.496", "H -0.453 -0.032 -1.834", "H -0.428 3.339 1.456", "H 1.701 2.279 1.167", "H 0.165 1.453 2.813", "H -0.976 2.130 -2.501", "H -0.236 1.640 -1.216", "H -2.056 1.442 0.019", "H -3.041 2.492 -0.580", "H -2.481 -0.845 -1.845", "H -3.391 0.256 -1.308"], "the products' complex": ["C 2.342 -2.813 0.194", "C 1.695 -1.624 0.928", "C 2.414 -0.301 0.605", "Si -0.138 -1.518 0.633", "O -0.885 -0.289 1.384", "O -0.453 -1.554 -0.974", "O -0.806 1.986 0.243", "Si -0.199 3.287 0.980", "F -0.809 -2.851 1.296", "O 0.229 1.102 -2.081", "O -3.195 1.624 -0.758", "O -2.917 -0.886 -1.735", "H 3.410 -2.897 0.457", "H 1.859 -3.771 0.448", "H 2.279 -2.686 -0.899", "H 1.787 -1.802 2.016", "H 2.356 -0.065 -0.470", "H 1.983 0.549 1.156", "H 3.482 -0.368 0.872", "H -0.842 0.642 0.947", "H -1.388 -1.349 -1.265", "H 0.974 3.859 0.249", "H 0.275 2.985 2.366", "H -1.196 4.394 1.105", "H -0.130 1.488 -1.236", "H 0.153 0.144 -1.925", "H -2.286 1.835 -0.376", "H -3.333 2.273 -1.464", "H -3.060 0.035 -1.385", "H -3.599 -1.428 -1.311"]}, "run_times": ["search by a learned potential (OrbMol-v2) plus a model of solvation (30 atoms): 1,061 s on 32 vCPUs (AMD EPYC).", "convergence of saddles, with the descents to their ends, by B3LYP-D4 in C-PCM water, in PySCF, 2 runs (30 atoms): 660 to 722 s each on 8 vCPUs (AMD EPYC).", "relaxation of the lowest candidates by B3LYP-D4 in C-PCM water, in PySCF, 4 runs (20 to 30 atoms): 203 to 641 s each on 8 vCPUs (AMD EPYC, Intel Xeon).", "vibrations by B3LYP-D4 in C-PCM water, in PySCF, 5 runs (30 atoms): 484 to 890 s each on 32 vCPUs (AMD EPYC, Intel Xeon).", "search by a learned potential (OrbMol-v2) plus a model of solvation, 3 runs (10 to 20 atoms): 83 to 364 s each on 16 vCPUs (AMD EPYC, Intel Xeon).", "vibrations by B3LYP-D4 in C-PCM water, in PySCF, 2 runs (16 to 20 atoms): 126 to 254 s each on 16 vCPUs (AMD EPYC, Intel Xeon).", "relaxation of the lowest candidates by B3LYP-D4 in C-PCM water, in PySCF, 4 runs (2 to 16 atoms): 12 to 178 s each on 4 vCPUs (AMD EPYC, Intel Xeon).", "vibrations by B3LYP-D4 in C-PCM water, in PySCF, 3 runs (2 to 10 atoms): 7 to 75 s each on 4 vCPUs (AMD EPYC, Intel Xeon).", "search by a learned potential (OrbMol-v2) plus a model of solvation, 2 runs (2 to 6 atoms): 11 to 18 s each on 4 vCPUs (AMD EPYC).", "def2-TZVPD single points in PySCF, in four functionals in SMD water, and in ωB97M-V also in C-PCM and a vacuum, 5 runs (30 atoms): 573 to 879 s each on 8 vCPUs (AMD EPYC, Intel Xeon).", "def2-TZVPD single points in PySCF, in four functionals in SMD water, and in ωB97M-V also in C-PCM and a vacuum, 5 runs (2 to 20 atoms): 11 to 380 s each on 4 vCPUs (AMD EPYC, Intel Xeon)."]}